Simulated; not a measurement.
{"formula": "LaYH2I4", "space_group": "P-6m2", "property": "spin–orbit splittings at the band edges", "method": {"name": "r²SCAN with spin–orbit coupling", "program": "dft", "known_error": "In our tests on 11 semiconductors with no atom heavier than tellurium, r²SCAN's split-off energies were typically 5% under the measured ones (in Carrier and Wei, arXiv:cond-mat/0403409), while its gaps are usually too narrow, and its spin splittings have had only one test against measurement (Sakano et al., arXiv:1205.3005)."}, "notes": ["The bands, and so the gap, were made self-consistent with spin–orbit coupling, with no atom moved.", "Coordinates of k are in the reciprocal axes of the conventional cell.", "The remaining notes are on the crystal's structure and ground state.", "The gap of a halide in r²SCAN+rVV10 is typically 25 to 35% too narrow, by our tests."], "structure": {"cell": {"a": 4.101, "c": 15.509}, "sites": [["La", "1a", 0, 0, 0], ["Y", "1b", 0, 0, 0.5], ["H", "1c", "1/3", "2/3", 0], ["H", "1f", "2/3", "1/3", 0.5], ["I", "2h", "1/3", "2/3", 0.3662], ["I", "2i", "2/3", "1/3", 0.1435]], "relaxed_in": "r²SCAN+rVV10", "starting_structure": "a calculated one from the Open Quantum Materials Database"}, "values": {"r²SCAN_gap_without_the_coupling_eV": 2.97, "r²SCAN_gap_with_the_coupling_eV": 2.87, "valence_top_at": "near k = (0.06, 0.03, 0.5)", "conduction_bottom_at": "Γ", "valence_spin_splitting_meV": 4, "conduction_spin_splitting_meV": 0, "conduction_spin_splitting_coefficient_α_eV_Å": "under 0.05"}, "ground_state": {"method": "r²SCAN+rVV10", "program": "dft", "energy_above_hull_meV_per_atom": 13, "magnetic_order": "none"}, "notes_on_the_results": {"notes": ["Without the coupling, neither edge is a threefold level that lies clear of the other bands, so no split-off energy is given.", "Spins at the valence edge: the band's two branches lie 4.1 meV apart. The edge lies 0.130 Å⁻¹ from A, where time reversal makes them meet, and 20 meV higher than the band there. That is more than the splitting, so the edge has been moved by something else, and no linear coefficient describes it.", "Spins at the conduction edge: the band's two branches lie within 1 meV of each other. Near Γ they have no splitting that is linear in k, or one with a coefficient under 0.05 eV Å."]}, "run_times": {"this_property": ["r²SCAN single point, 2 runs (8 atoms): 7 s (72 k-points) and 15 s (243 k-points) on 4 vCPUs (Intel Xeon).", "r²SCAN single point with band energies, 3 runs (8 atoms, 72 k-points): from 13 s (bands at 15 k-points) to 18 s (bands at 46 k-points) on 4 vCPUs (Intel Xeon), summing to 46 s.", "r²SCAN+SOC single point with band energies (8 atoms, 72 k-points, with a search for the band edges over many further k-points): 27 s on 16 vCPUs (Intel Xeon).", "Together these used 12 vCPU-minutes."]}}